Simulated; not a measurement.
{"formula": "K4Er3ScO8", "space_group": "R-3m", "property": "point defect", "of": {"defect": "Zr on Er's site"}, "method": {"name": "HSE06 supercell at one k-point, with the atoms held where r²SCAN left them after a search in PBEsol, and corrected for its size", "program": "VASP 6.6.1, with our DFT code for the band gap and the permittivities, and pydefect 0.10.1 for the correction"}, "notes": ["Charges from +1 to −3 were calculated, in a supercell of 64 atoms whose images lie 9.9 Å apart. There, at one mean-value k-point, away from Γ, VASP relaxed 20 defect structures with PBEsol, and then, with r²SCAN, the best at each charge that the defect held. A relaxation stops, often at its first step in the second functional, once it is predicted to gain under 4 meV more in the first or 8 meV in the second, and that gain is counted. One that runs out of steps may have up to 50 meV left. The size correction (after Kumagai and Oba) uses a static permittivity of 8.7 to 18.5 by axis.", "Only the nearest neighbours are listed, so longer bonds may be left out.", "The remaining notes are on the crystal's structure and ground state.", "Er is calculated as trivalent, with its 4f electrons held in the core, so their moment and levels are left out. Its PAW file is pslibrary's, regenerated with an added f projector that was set by agreement with VASP.", "The gap in r²SCAN is usually too narrow, but the 4f levels that are left out, above all Pr's and Tb's, can really lie inside a wide gap, and make the real one narrower still."], "caution": "Some of these results are doubtful; see the notes after them.", "values": {"host_band_gap_eV": 5.5, "stable_charges": [1, 0], "further_charges_may_be_stable": true, "transition_levels": [{"charges": "+1/0", "above_valence_band_eV": null, "below_conduction_band_eV": null}]}, "structure": {"cell": {"a": 6.724, "c": 18.493}, "sites": [["K", "3a", 0, 0, 0], ["K", "9e", 0.5, 0, 0], ["Er", "9d", 0.5, 0, 0.5], ["Sc", "3b", 0, 0, 0.5], ["O", "6c", 0, 0, 0.2285], ["O", "18h", 0.1617, 0.8383, 0.5607]], "relaxed_in": "r²SCAN", "starting_structure": "a calculated one from the Alexandria database"}, "ground_state": {"method": "r²SCAN", "program": "our DFT code", "energy_above_hull_meV_per_atom": 11, "magnetic_order_without_4f_moments": "none"}, "notes_on_the_results": {"notes": ["VASP then ran HSE06 on three of the defect's structures and on the perfect cell, with the atoms held. Those are the states that were stable in r²SCAN or might become so, with any other spin that lay lowest in PBEsol but that neither of the two could hold, and the hybrid hasn't tested any other charge. The valence-band top is the perfect cell's highest level, moved by r²SCAN's step from its k-point to the true top, and the gap of 5.5 eV is HSE06's by our DFT code. The 4f electrons of Er are held in the core, so any band edge, level or trapping that they would bring is left out.", "As the Fermi level rises through the gap, the defect's charge goes from +1 to 0. (+1/0) isn't settled: at a charge of 0, the study in r²SCAN, with self-interaction taken out, traps its electron, and the hybrid binds it less than that study does, and by under 0.6 eV if at all, on a structure from that study. It isn't known whether the defect can turn negative.", "Counting from the valence-band top, the study from r²SCAN's energies, in the same gap, has (+1/0) at 4.61 eV. That study's energy at a charge of 0 isn't plain r²SCAN's, whose self-interaction tends to spread a carrier. The trapped electron's energy is taken from its orbital, as calculated in the same structure without that carrier.", "At a charge of +1, it has 6 O at 2.14 Å, where Er had 6 O at 2.26 Å.", "With self-interaction taken out, the study in r²SCAN traps an electron 0.89 eV from the conduction-band bottom, at a charge of 0. Methods can differ by half an eV or more on such a carrier, even on one structure.", "Where Zr has a partly filled d or f shell, its levels are less sure, since its structures and spins come from semilocal functionals, and a hybrid too can misplace such a shell. At a charge of −1 the extra electrons spread widely from each of the search's usual starting structures that settled in PBEsol, whose conduction band lies too low. So four distorted starting structures were relaxed again at a k-point where that band lies 0.40 eV higher. None gave a settled structure with those electrons localised in the gap. A DX centre isn't ruled out.", "These further numbers aren't settled. A state at a charge of 0 isn't counted, since a carrier is bound less than in r²SCAN with its self-interaction taken out. If it is counted, then by HSE06's own states, at +1 and 0, (+1/0) lies 0.39 eV below the conduction-band bottom.", "No starting structure put a second electron into the first one's distortion, so a state with two may lie lower than any here, which would deepen its level or add one.", "HSE06 often makes so wide a gap too narrow, by a few tenths of an eV or, in the widest, by over 2 eV, so levels may lie further from one edge or both than is given, and one just inside the true gap may be missed."], "on_the_method": {"known_error": "Twenty donors' levels were 0.13 eV from measured ones on average, but the eight deeper than 0.1 eV were 0.3 off and the worst 1.2."}}, "run_times": {"this_property": ["Our DFT code, r²SCAN single point (16 atoms, 50 k-points): 3 s on 4 vCPUs (AMD EPYC).", "Our DFT code, HSE06 single point with band energies (16 atoms, 25 k-points, bands at 1 k-point): 52 s on 16 vCPUs (Intel Xeon).", "Our DFT code, r²SCAN single point with band energies (16 atoms, 108 k-points, bands at 4 k-points): 19 s on 4 vCPUs (Intel Xeon).", "Our DFT code, r²SCAN DFPT Γ-point phonons, permittivity and Born charges with their ground state (16 atoms, 50 k-points, 72-point k-mesh for the field's response in a reduced basis): 8.0 min on 16 vCPUs (Intel Xeon).", "pydefect, finite-size charge corrections, 32 runs: 2 to 4 s each on 4 vCPUs, summing to 93 s.", "Its runs, timed or not, include those on the perfect crystal, and the semilocal search for the defect's structures."]}}